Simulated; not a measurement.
{"formula": "SmPtF7", "space_group": "P2_1/c", "property": "band gap under pressure", "method": {"name": "r²SCAN, from cells of slightly less and more volume with the shape and atoms relaxed, at 0 K", "program": "our DFT code", "known_error": "In our tests of r²SCAN on nine mostly stiff crystals without moments, the gap's dE/d ln V was on average 1.0 eV from the measured one and its dE/dP 7 meV per GPa, though a soft crystal's error per GPa can be many times that; none of those tests used our PAW files with 4f in the core."}, "notes": ["With 4f held in the core, the band edges are those of the other electrons, and the real crystal may have a 4f level between them.", "The slopes leave out spin–orbit coupling, which can change them.", "The remaining notes are on the crystal's structure and ground state.", "Sm is calculated as trivalent, with its 4f electrons held in the core, so their moment and levels are left out. Its PAW file is pslibrary's, regenerated with an added f projector that was set by agreement with VASP.", "Sm's empty 4f level may really lie below the conduction band, and narrow the gap.", "The gap in r²SCAN is usually too narrow, unless a real 4f level lies inside it.", "With spin–orbit coupling a gap in r²SCAN is usually too narrow, so it needn't be nearer the real one than the gap without.", "The ground state's values with spin–orbit coupling are our DFT code's without it, plus the changes that VASP finds in r²SCAN, since our DFT code can't add it with our PAW files that hold 4f electrons in the core."], "caution": "The crystal's structure or ground state is in some doubt; see the notes after the results.", "values": {"gap_slope_with_pressure_meV_per_GPa": 24.9, "gap_slope_with_log_volume_eV": -1.24, "least_direct_gap_slope_with_log_volume_eV": -1.57, "hydrostatic_bulk_modulus_GPa": 49.7}, "structure": {"cell": {"a": 8.976, "b": 5.51, "c": 12.068, "beta": 118.13}, "sites": [["Sm", "4e", 0.1878, 0.2389, 0.2639], ["Pt", "4e", 0.2724, 0.7434, 0.0421], ["F", "4e", 0.0279, 0.744, 0.9502], ["F", "4e", 0.0364, 0.602, 0.7306], ["F", "4e", 0.2582, 0.5586, 0.1734], ["F", "4e", 0.2737, 0.037, 0.1308], ["F", "4e", 0.2782, 0.0565, 0.4597], ["F", "4e", 0.2916, 0.5668, 0.4141], ["F", "4e", 0.4834, 0.2316, 0.362]], "relaxed_in": "r²SCAN", "starting_structure": "a calculated one from the Materials Project"}, "ground_state": {"method": "r²SCAN", "program": "our DFT code", "energy_above_hull_meV_per_atom": 0, "band_gap_eV": 3.01, "band_gap_with_spin_orbit_eV": 2.8, "magnetic_order_without_4f_moments": "none"}, "notes_on_the_results": {"notes": ["With 2% less and more volume (steps of 0.02 in ln V), and the shape and atoms relaxed, the pressure changes by +1.02 and −0.97 GPa, which is a bulk modulus of 49.7 GPa. Each 1% of volume changes a by 0.23%, b by 0.65% and c by 0.11%, and the angles too.", "The r²SCAN gap changes by +25 meV when squeezed and by −24 meV when stretched, so dE/d ln V is −1.24 eV and dE/dP is 24.9 meV per GPa.", "The least direct gap changes by +33 meV when squeezed and by −30 meV when stretched, so its dE/d ln V is −1.57 eV and its dE/dP is 31.7 meV per GPa.", "The remaining notes are on the crystal's structure and ground state.", "The ground state's band edges weren't searched for again with spin–orbit coupling, so its gap with that may be too wide."]}, "run_times": {"this_property": ["Our DFT code, r²SCAN relaxation in a fixed cell, 7 runs (36 atoms, 80 k-points): from 30 s (3 steps) to 1.9 min (5 steps) on 16 vCPUs, summing to 8.0 min.", "Our DFT code, r²SCAN single point with band energies, 3 runs (36 atoms, 24 k-points): from 23 s to 37 s (both of those: bands at 36 k-points) on 16 vCPUs (Intel Xeon), summing to 97 s.", "Together these used 2.6 vCPU-hours."]}}